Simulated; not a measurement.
{"formula": "LaAu3Al2", "space_group": "Cmmm", "property": "optical response and colour of a metal", "method": {"name": "r²SCAN", "program": "dft", "known_error": "In our tests on 21 metals, its reflectance near 633 nm missed the measured one by 4 percentage points in the median, but by 19 to 28 in copper, TiN and AuAl₂, and in an earlier test by 38 in VN."}, "notes": ["The spectrum is that of independent particles, without local fields or spin–orbit coupling. The free electrons' damping isn't calculated, but taken as 0.1 eV. The transitions between bands are smeared by 0.1 eV, and their lifetimes, which would smooth peaks and dips, are left out.", "A reflectance is a flat surface's at normal incidence, and the colour is that of its mirror reflection in daylight. They and ε are means over polarisations. The film is free-standing and has that mean ε, and the sunlight is AM1.5G. The sphere is far smaller than the wavelength, and a value for a range is a mean over photon energy. The dip is the lowest clear local minimum from 390 to 750 nm, and its place is only rough.", "r²SCAN puts the filled d bands of Au too high, so any transitions from them begin too low, in a true metal by some tenths of an eV. r²SCAN misplaces the f levels of La, so the transitions from or to them are unreliable.", "The lowest plasmon is taken as the first energy at which ε₁ rises through zero with an ε₂ under 2, or under 5 if that zero is sharp. The strongest peak of energy loss can lie far higher. Over 8 eV ε₁ often grazes zero, so the plasmon can be many eV wide, and another zero could have counted. Its energy hasn't been tested against measurement."], "caution": "The crystal's structure or ground state is in some doubt; see the notes after the results.", "values": {"unscreened_plasma_energy_of_free_electrons_eV": 5.61, "least_unscreened_plasma_energy_over_polarisations_eV": 5.12, "polarisation_of_plasmon_and_onset": "along a", "lowest_plasmon_eV": 12.3, "interband_onset_eV": null, "reflectance_percent": {"450 nm": 48, "550 nm": 58, "633 nm": 52, "650 nm": 53}, "permittivity_at_633_nm": {"ε1": -1.1, "ε2": 17}, "dip_in_reflectance": {"wavelength_nm": 410, "reflectance_percent": 42}, "interband_ε2": {"0.5 eV": 35, "0.75 eV": 28, "1 eV": 19, "1.25 eV": 22, "1.5 eV": 20, "2 eV": 17, "3 eV": 9.7, "5 eV": 8.0}, "plasmonic_quality_−ε1/ε2_at_633_nm": 0.07, "colour_CIELAB": {"L*": 80, "a*": -7, "b*": 8, "C*": 11}, "sunlight_absorbed_by_an_opaque_piece_percent": 38, "daylight_through_a_10_nm_film_percent": 26, "width_of_hyperbolic_range_eV": 0.0, "absorption_of_a_small_sphere_in_water_um2_per_um3": {"400 to 700 nm": 21, "700 to 1350 nm": 6.3}, "mean_interband_ε2_from_800_to_2500_nm": 23}, "structure": {"cell": {"a": 5.449, "b": 9.869, "c": 4.439}, "sites": [["La", "2a", 0, 0, 0], ["Au", "2c", 0.5, 0, 0.5], ["Au", "4i", 0, 0.3177, 0], ["Al", "4f", 0.25, 0.25, 0.5]], "relaxed_in": "r²SCAN", "starting_structure": "a guess, made by putting other elements into another crystal's structure, and relaxing or resizing it with learned potentials"}, "ground_state": {"method": "r²SCAN", "program": "dft", "energy_above_hull_meV_per_atom": 58, "magnetic_order": "none"}, "notes_on_the_results": {"notes": ["The free electrons' plasma energy is 5.61 eV (5.9 along a, 5.1 along b and 5.8 along c). The plasmon is given for light polarised along a, where the crystal conducts best. That polarisation's ε₁ first rises through zero at 2.97 eV, but with an ε₂ of 7.3 that is too damped to count as a plasmon. The lowest zero that is sharp, or has little loss, is the plasmon at 12.30 eV.", "For light polarised along a, the ε₂ of the transitions between bands is already over 1 at 0.3 eV, the lowest energy that is looked at, so no onset is given. A clear window, in which it stays under 1 just above the plasmon, is looked for only where the plasmon lies under 5 eV.", "At 633 nm, by axis, ε is −2.0 + 17i along a, −2.2 + 16i along b and 0.79 + 18i along c.", "The absorption of a small sphere of it in water has no strong, clear peak between 0.5 and 5 eV, but rises to 66 μm² per μm³ by 5 eV. The sphere's plasmon needs ε₁ near −3.5 and a small ε₂.", "From 2.80 eV to 3.32 eV, ε₁ is negative for one polarisation and positive for another, and that is the widest of several such stretches. But to count as hyperbolic it has to be larger in size than ε₂ in both, and no such range is 0.05 eV wide. Within that stretch it comes nearest at 3.12 eV, where ε is 1.1 + 8.6i along a, 1.3 + 13i along b and −1.5 + 9.8i along c.", "The remaining notes are on the crystal's structure and ground state.", "The crystal lies 58 meV per atom above another structure of this formula, one built by analogy with a form of SrAu₃Al₂, in space group Pnma."]}, "run_times": {"this_property": ["r²SCAN single point with independent-particle optics (6 atoms, 504 k-points, 252-point k-mesh for the optics, 85 bands, k·p interpolation between the k-points): 94 s on 4 vCPUs (Intel Xeon)."]}}